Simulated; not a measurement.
{"formula": "SrCaZn2", "space_group": "Amm2", "property": "optical response and colour of a metal", "method": {"name": "r²SCAN", "program": "dft", "known_error": "In our tests on 21 metals, its reflectance near 633 nm missed the measured one by 4 percentage points in the median, but by 19 to 28 in copper, TiN and AuAl₂, and in an earlier test by 38 in VN."}, "notes": ["The spectrum is that of independent particles, without local fields or spin–orbit coupling. The free electrons' damping isn't calculated, but taken as 0.1 eV. The transitions between bands are smeared by 0.1 eV, and their lifetimes, which would smooth peaks and dips, are left out.", "A reflectance is a flat surface's at normal incidence, and the colour is that of its mirror reflection in daylight. They and ε are means over polarisations. The film is free-standing and has that mean ε, and the sunlight is AM1.5G. The sphere is far smaller than the wavelength, and a value for a range is a mean over photon energy.", "The lowest plasmon is taken as the first energy at which ε₁ rises through zero with an ε₂ under 2, or under 5 if that zero is sharp. The strongest peak of energy loss can lie far higher. Over 8 eV ε₁ often grazes zero, so the plasmon can be many eV wide, and another zero could have counted. Its energy hasn't been tested against measurement."], "structure": {"cell": {"a": 4.485, "b": 4.468, "c": 11.511}, "sites": [["Sr", "2a", 0, 0, 0], ["Ca", "2b", 0.5, 0, 0.2869], ["Zn", "2a", 0, 0, 0.7087], ["Zn", "2b", 0.5, 0, 0.596]], "relaxed_in": "r²SCAN", "starting_structure": "a calculated one from the Alexandria database"}, "values": {"unscreened_plasma_energy_of_free_electrons_eV": 4.57, "least_unscreened_plasma_energy_over_polarisations_eV": 3.06, "polarisation_of_plasmon_and_onset": "along a", "lowest_plasmon_eV": 10.02, "interband_onset_eV": null, "reflectance_percent": {"450 nm": 59, "550 nm": 65, "633 nm": 71, "650 nm": 73}, "permittivity_at_633_nm": {"ε1": -9.4, "ε2": 7.0}, "interband_ε2": {"0.5 eV": 55, "0.75 eV": 41, "1 eV": 26, "1.25 eV": 19, "1.5 eV": 13, "2 eV": 6.5, "3 eV": 3.3, "5 eV": 3.4}, "plasmonic_quality_−ε1/ε2_at_633_nm": 1.4, "colour_CIELAB": {"L*": 85, "a*": 0, "b*": 7, "C*": 7}, "sunlight_absorbed_by_an_opaque_piece_percent": 28, "daylight_through_a_10_nm_film_percent": 50, "width_of_hyperbolic_range_eV": 0.0, "absorption_of_a_small_sphere_in_water_um2_per_um3": {"400 to 700 nm": 49, "700 to 1350 nm": 4.5}, "mean_interband_ε2_from_800_to_2500_nm": 29}, "ground_state": {"method": "r²SCAN", "program": "dft", "energy_above_hull_meV_per_atom": 24, "magnetic_order": "none"}, "notes_on_the_results": {"notes": ["The free electrons' plasma energy is 4.57 eV (5.7 along a, 4.6 along b and 3.1 along c). The plasmon is given for light polarised along a, where the crystal conducts best. That polarisation's ε₁ first rises through zero at 3.80 eV, but with an ε₂ of 2.6 that is too damped to count as a plasmon. With such a loss a zero counts only if its width is under a fifth of its energy, and this one's width is 0.83 eV. The lowest zero that is sharp, or has little loss, is the plasmon at 10.02 eV.", "Up to 8 eV, the mean ε₂ of the transitions between bands has a local peak of 4.1 at 4.6 eV. For light polarised along a, the ε₂ of the transitions between bands is already over 1 at 0.3 eV, the lowest energy that is looked at, so no onset is given. A clear window, in which it stays under 1 just above the plasmon, is looked for only where the plasmon lies under 5 eV.", "At 633 nm, by axis, ε is −12 + 5.8i along a, −6.4 + 5.1i along b and −10 + 10i along c. Depending on the polarisation, it reflects 79% along a, 66% along b and 68% along c, a contrast of 13 points.", "Between 0.5 and 5 eV, a small sphere of it in water absorbs with its most prominent peak at 2.93 eV, where its cross-section for each volume is 89 μm² per μm³ and ε is −3.0 + 2.7i for the polarisation that absorbs most. The sphere's plasmon needs ε₁ near −3.5 and a small ε₂.", "From 3.80 eV to 4.63 eV, ε₁ is negative for one polarisation and positive for another, and that is the widest of several such stretches. But to count as hyperbolic it has to be larger in size than ε₂ in both, and no such range is 0.05 eV wide. Within that stretch it comes nearest at 4.12 eV, where ε is 0.17 + 4.4i along a, 1.6 + 2.9i along b and −1.7 + 2.9i along c."]}, "run_times": {"this_property": ["r²SCAN single point with independent-particle optics (4 atoms, 560 k-points, 140-point k-mesh for the optics, 66 bands, k·p interpolation between the k-points): 45 s on 4 vCPUs (AMD EPYC)."]}}